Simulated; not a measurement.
{"property": "how strain changes a hop's barrier", "host": "wurtzite BeO", "formula": "BeO", "defect": "an interstitial Br", "symbol": "Br_i", "method": "Plane-wave PAW DFT, in a supercell of 224 sites with one k-point away from Γ, Gaussian smearing of 0.01 eV and no symmetry, at 0 K and without vibrations, dispersion or spin–orbit coupling. The starts are the lowest form and the highest saddle of the lowest path for long-range travel that a search with elastic bands had found in r²SCAN, without strain and with an older build. r²SCAN relaxed the atoms to 0.005 eV/Å without strain, and to 0.01 at each strain of the series. The saddle, to twice those forces, came from a minimum-mode search that tested its curvature and order once but not its ends, and was mostly followed by relaxations across that mode and our own Newton steps along it. HSE06 and PBEsol each moved the atoms again, without strain. Each method has its own lattice and elastic constants, and its cutoff's middle is 570 eV in r²SCAN, 510 eV in HSE06 and 510 eV in PBEsol. Each relaxed cell was searched for lower electronic states. A strained one starts from the unstrained structure and magnetic order, so another form may come lower under strain. Dipoles come from the stress less the perfect supercell's, averaged over the defect's own symmetry. Charged formation energies have Kumagai and Oba's correction, with r²SCAN's static permittivity and its slope in the strain. Their dipoles take the band edge's own slope, in place of the program's estimated offset. A barrier is a plain difference of energies.", "known_error": "This kind missed its check against measurements. The main methods missed five measured migration volumes, all small, by 93% of their mean size on average. Only one was in a host with a gap, germanium, where r²SCAN has the right sign but over twice the size. No saddle's anisotropy was checked. A migration volume can depend on the supercell's size, mostly in oxides and Ge. In r²SCAN a larger supercell changed 13 of 77 migration volumes by over 10% and 0.5 Å³, with a median of 19% among those. Ten of them were among the 32 in oxides, and two among the five in Ge.", "definitions": "Strain and stress are positive in tension. The conventional cell's a lies along x and its b in the plane of x and y, and tensors are listed as xx, yy, zz, yz, xz and xy. The elastic dipole is minus the formation energy's slope in the strain, with the atoms' chemical potentials fixed. The relaxation volume is that energy's slope in the pressure, where 1 Å³ is 6.24 meV/GPa. It's the crystal's change of volume at a fixed number of sites. An atom's listed neighbours are only its nearest, and may leave out bonds that are over about a tenth longer. A charged defect's values depend on where its electrons go, and have the Fermi level tied to the valence band's top unless they name the conduction band. Where a strain splits either edge, dipoles and slopes take its mean. The barrier is the saddle's energy over the lowest form's, which needn't lie beside it, and leaves out the defect's formation. The migration dipole is the saddle's less the mean over the lowest form's orientations, and a positive migration volume means that pressure raises the barrier. Under biaxial strain the crystal is a film on the named plane with a free face, and under uniaxial stress a bar along the named direction with free sides, both by linear elasticity. Slopes are for the printed orientation under each equivalent plane or direction. The series takes at each sign the one that lowers the energy most, as if the defect could turn, and does so for the form and the saddle separately, so it gives the easiest copy of this hop, which needn't be enough for long-range travel. The barrier's slopes hold only while a strain splits the lowest form's orientations by less than kT.", "notes": ["In its lowest form the added Br has taken a site of O, and the lattice nearby has made room for the O that it ousted.", "Another saddle on the path lay within 0.15 eV of this one, and could become the highest under strain.", "Another path's top lay within 0.15 eV of this saddle, and could come lower under strain.", "This charge needn't be the stable one at a given Fermi level.", "Without strain, one such path runs only within one plane, or any equivalent one, and the search found none as low that spreads further."], "host_crystal": {"space_group": "P6_3mc", "a_b_c_Å": {"r²SCAN": [2.691, 2.691, 4.371], "HSE06": [2.684, 2.684, 4.357], "PBEsol": [2.692, 2.692, 4.371]}, "volume_per_atom_Å3": {"r²SCAN": 6.85, "HSE06": 6.8, "PBEsol": 6.86}, "bulk_modulus_GPa": {"r²SCAN": 225, "HSE06": 228, "PBEsol": 217}, "elastic_constants_in_r²SCAN_GPa": {"C11": 462, "C12": 125, "C13": 87, "C33": 501, "C44": 149, "C66": 168}, "band_gap_eV": {"r²SCAN": 8.56, "HSE06": 9.65, "PBEsol": 7.52}, "gap_under_pressure_meV_per_GPa": {"r²SCAN": 49.3, "HSE06": 50.0, "PBEsol": 48.1}}, "lowest_form": {"charge": 1, "net_spin_μB": 0, "structure_in_r²SCAN": {"point_group_within_0.1_Å": "m", "in_words": "One Br has 4 Be at 2.07 to 2.08 Å, and lies on a site of O, which in the perfect crystal has 4 neighbours at a mean 1.65 Å. One O has 1 O at 1.38 Å and 2 Be at 1.51 to 1.52 Å, and lies 0.74 Å from a site of O, which in the perfect crystal has 4 neighbours at a mean 1.65 Å. One O has 1 O at 1.38 Å and 2 Be at 1.56 Å, and lies 0.65 Å from a site of O, which in the perfect crystal has 4 neighbours at a mean 1.65 Å. The host's other largest moves are Be by 0.58 Å, Be by 0.45 Å, Be by 0.39 Å and Be by 0.39 Å.", "nearest_atoms_Å": ["O 0.01 0.00 -1.19", "O -0.89 0.51 -0.27", "Br 0.89 -0.51 1.46", "Be 1.21 -0.70 -0.58", "Be -0.38 0.22 -2.64", "Be -2.00 -0.55 0.00", "Be -0.52 2.00 0.01", "Be -0.79 0.46 2.22", "Be 0.93 -2.45 2.21", "Be 2.59 0.42 2.21"]}, "Bader_charges_and_volumes_in_r²SCAN": "Br -0.85 e and 19.4 Å³; O -0.91 e and 8.8 Å³; O -0.91 e and 9.0 Å³; the perfect host's Be +1.76 e and 1.4 Å³; the perfect host's O -1.76 e and 12.3 Å³", "elastic_dipole_eV": {"r²SCAN": [38.4, 32.5, 41.1, 2.9, -5.0, -5.1], "HSE06": [38.2, 32.4, 40.8, 2.9, -5.0, -5.0], "PBEsol": [36.0, 30.6, 39.2, 2.6, -4.6, -4.7]}, "relaxation_volume_Å3": {"r²SCAN": 26.6, "HSE06": 26.1, "PBEsol": 26.0}, "relaxation_volume_with_the_Fermi_level_at_the_conduction_band_Å3": {"r²SCAN": 34.5, "HSE06": 34.1, "PBEsol": 33.7}}, "saddle": {"charge": 1, "net_spin_μB": 0, "structure_in_r²SCAN": {"point_group_within_0.1_Å": "1", "in_words": "One Br lies between the sites, with 1 O at 1.79 Å, 1 Be at 1.97 Å, 1 O at 1.98 Å and 2 Be at 2.26 to 2.34 Å. One Be lies between the sites, with 2 O at 1.50 to 1.51 Å, 1 Br at 1.97 Å and 1 Be at 2.08 Å. One O lies between the sites, with 2 Be at 1.54 to 1.66 Å and 1 Br at 1.79 Å. A site of Be, which in the perfect crystal has 4 neighbours at a mean 1.65 Å, is empty, with 3 O at 1.91 to 2.06 Å from its middle. A site of O, which in the perfect crystal has 4 neighbours at a mean 1.65 Å, is empty, with 2 Be at 1.87 to 1.92 Å and 1 Be at 2.07 Å from its middle. The host's other largest moves are O by 0.42 Å, Be by 0.42 Å and Be by 0.33 Å.", "nearest_atoms_Å": ["O -0.03 1.49 -0.27", "Be -0.62 -1.27 0.74", "Br 0.61 -0.17 -0.33", "O -1.54 -1.75 -0.34", "O -0.10 -0.88 2.10", "Be -1.46 1.73 0.27", "Be 1.49 1.82 0.28", "O 1.65 -1.85 -0.49", "Be 0.03 0.73 -2.41", "Be -1.45 -1.64 2.61"]}, "Bader_charges_and_volumes_in_r²SCAN": "Br +0.15 e and 15.2 Å³; Be +1.74 e and 1.5 Å³; O -1.34 e and 9.9 Å³", "elastic_dipole_eV": {"r²SCAN": [34.3, 37.0, 37.9, 3.1, -2.8, 4.1], "HSE06": [34.3, 36.4, 37.5, 2.7, -2.4, 3.8], "PBEsol": [31.3, 35.3, 35.6, 3.6, -2.5, 3.9]}, "relaxation_volume_Å3": {"r²SCAN": 26.0, "HSE06": 25.4, "PBEsol": 25.1}, "relaxation_volume_with_the_Fermi_level_at_the_conduction_band_Å3": {"r²SCAN": 33.9, "HSE06": 33.4, "PBEsol": 32.8}}, "hop": {"largest_moves_between_its_ends": "Br by (0.6, -0.5, 1.0) Å, Be by (-1.0, 0.3, 0.6) Å and Be by (0.0, -0.4, 0.8) Å", "barrier_eV": {"r²SCAN": 2.12, "HSE06": 2.25, "PBEsol": 1.78}, "migration_dipole_eV": {"r²SCAN": [-1.2, 1.6, -3.2, 3.1, -2.8, 4.1], "HSE06": [-1.0, 1.1, -3.3, 2.7, -2.4, 3.8], "PBEsol": [-2.0, 1.9, -3.6, 3.6, -2.5, 3.9]}, "migration_volume_Å3": {"r²SCAN": -0.7, "HSE06": -0.7, "PBEsol": -0.9}, "slopes_of_the_barrier": {"meV_per_%_of_biaxial_strain": {"(0 0 1)": {"r²SCAN": -15, "HSE06": -13, "PBEsol": -13}}, "meV_per_%_of_strain_under_uniaxial_stress": {"[1 0 0]": {"r²SCAN": 11, "HSE06": 9, "PBEsol": 20}, "[1 1 0]": {"r²SCAN": -59, "HSE06": -52, "PBEsol": -59}, "[0 1 0]": {"r²SCAN": 30, "HSE06": 29, "PBEsol": 25}}}, "classical_rates_with_an_assumed_prefactor_of_1e13_per_s": {"at_400_°C": {"log10_of_hops_per_s": {"r²SCAN": -2.9, "HSE06": -3.9, "PBEsol": -0.3}, "factor_at_1_GPa_of_pressure": {"r²SCAN": 1.1, "HSE06": 1.1, "PBEsol": 1.1}, "range_of_the_methods_in_decades": 3.6}}}, "agreement_of_the_methods": "Each of the defect's volumes and slopes has 3 methods. Of the 9 that aren't close to zero, they agree on every sign, and their range is a median 12% of the largest size.", "series_in_r²SCAN": {"hydrostatic_pressure": {"volume_change_%": [-1.5, 0.0, 1.5], "pressure_GPa": [3.47, 0.0, -3.27], "lowest_form": {"mean_distance_from_Br_to_its_4_nearest_Be_Å": [2.069, 2.079, 2.09]}, "saddle": {"mean_distance_from_Br_to_its_2_nearest_O_Å": [1.878, 1.884, 1.891]}, "barrier_eV": [2.107, 2.123, 2.135]}, "biaxial_strain_on_(0 0 1)": {"strain_%": [-2.0, -1.0, 0.0, 1.0, 2.0], "stress_GPa": [-12.19, -5.82, 0.0, 5.32, 10.16], "volume_change_per_unit_strain": 1.65, "lowest_form": {"mean_distance_from_Br_to_its_4_nearest_Be_Å": [2.055, 2.067, 2.079, 2.092, 2.105]}, "saddle": {"mean_distance_from_Br_to_its_2_nearest_O_Å": [1.873, 1.874, 1.884, 1.895, 1.904]}, "barrier_eV": [2.157, 2.137, 2.123, 2.107, 2.091]}, "uniaxial_stress_along_[1 0 0]_unless_another_is_named": {"strain_%": [-1.0, 0.0, 1.0], "stress_GPa": [-4.33, 0.0, 4.08], "volume_change_per_unit_strain": 0.62, "lowest_form": {"direction": ["[1 1 0]", null, "[1 0 0]"], "mean_distance_from_Br_to_its_4_nearest_Be_Å": [2.075, 2.079, 2.084]}, "saddle": {"direction": ["[0 1 0]", null, "[1 1 0]"], "mean_distance_from_Br_to_its_2_nearest_O_Å": [1.876, 1.884, 1.883]}, "barrier_eV": [2.17, 2.123, 2.099]}}, "run_times": ["r²SCAN relaxation and search for lower states of the perfect supercell, in the DFT code (224 atoms): 176 s on 8 vCPUs (AMD EPYC).", "r²SCAN relaxation and search for lower states, in the DFT code (225 atoms): 139 s on 8 vCPUs (AMD EPYC 9755).", "r²SCAN relaxations and searches for lower states under strain of the perfect supercell, in the DFT code, 5 runs (224 atoms): 192 to 613 s each on 8 vCPUs (AMD EPYC).", "r²SCAN relaxations and searches for lower states under strain, in the DFT code (225 atoms): 1,195 s on 8 vCPUs (AMD EPYC 9755).", "r²SCAN saddle search and search for lower states, in the DFT code (225 atoms): 625 s on 8 vCPUs (AMD EPYC 9755).", "r²SCAN saddle searches and searches for lower states under strain, in the DFT code (225 atoms): 2,219 s on 8 vCPUs (AMD EPYC 9755).", "HSE06 relaxation and search for lower states of the perfect supercell, in the DFT code (224 atoms): 24 s on one H200.", "HSE06 relaxation and search for lower states, in the DFT code (225 atoms): 24 s on one H100.", "HSE06 saddle search and search for lower states, in the DFT code (225 atoms): 29 s on one H100.", "PBEsol relaxation and search for lower states of the perfect supercell, in the DFT code (224 atoms): 72 s on 8 vCPUs (AMD EPYC).", "PBEsol relaxation and search for lower states, in the DFT code (225 atoms): 97 s on 8 vCPUs (AMD EPYC 9755).", "PBEsol saddle search and search for lower states, in the DFT code (225 atoms): 445 s on 8 vCPUs (AMD EPYC 9755)."]}